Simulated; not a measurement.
{"formula": "ScHfCr4", "space_group": "F222", "property": "relaxed structure and formation energy", "method": {"name": "r²SCAN", "program": "dft", "known_error": "On magnetic metals in our tests, it missed measured formation enthalpies by 0.08 eV per atom and volumes by 2% on average. Its competing phases and elements may have used any of our builds. Put on one zero, their energies agreed within 0.13 meV per atom in nine of ten, but about one magnetic run in fifty ended in another state."}, "notes": ["A learned potential took the relaxation's first steps, and DFT finished it. No distortion of lower symmetry was looked for, except any that an order of spins or orbitals brings, so the crystal may be unstable against one.", "The values with spin–orbit coupling rest on a further run, with no atom moved and the spins started along c. All the others leave it out.", "The hull is built from a list of measured and predicted phases of these elements, in the same method. Most of those were relaxed by a learned potential and then loosely by DFT, which in a few left the potential's cell as it was.", "In our tests the cohesive energies of 22 transition metals missed by 0.4 eV per atom on average, and a compound carries its elements' errors in proportion.", "The states at the Fermi level are averaged over about 0.1 eV.", "Our list of phases has no other structure of this formula, so none was compared.", "r²SCAN puts the magnetic metals Cr, Fe and Co too low in energy beside many of their compounds, so one that has been made can seem unstable, most of all where that element is among its competing phases. In our tests, the formation energies of CoSb, Co₂P, Zr₂Co, HfCo₂, FeGe, FeSi and Cr₃Si lay about 0.1 to 0.2 eV per atom above measured ones, but those of Pt's alloys with Cr or Fe (CrPt₃, FePt, FePt₃ and Fe₃Pt) lay about as far below.", "r²SCAN can give a metal moments that are too large, or that the real one lacks, and can choose the wrong order.", "r²SCAN's large moments on Cr made several metals' volumes over 5% too large in our tests."], "structure": {"cell": {"a": 7.19, "b": 7.372, "c": 7.771}, "sites": [["Sc", "4a", 0, 0, 0], ["Hf", "4c", 0.25, 0.25, 0.25], ["Cr", "16k", 0.1106, 0.1361, 0.6259]], "relaxed_in": "r²SCAN", "before_relaxation": {"source": "a calculated one from the Alexandria database", "space_group": "F-43m", "cell": {"a": 7.09}, "sites": [["Sc", "4a", 0, 0, 0], ["Hf", "4c", 0.25, 0.25, 0.25], ["Cr", "16e", 0.6251, 0.6251, 0.6251]]}}, "values": {"formation_energy_eV_per_atom": 0.155, "energy_above_hull_meV_per_atom": 157, "cohesive_energy_eV_per_atom": 3.9, "band_gap_eV": 0.0, "states_at_fermi_level_per_eV_per_atom": 1.03, "unenhanced_sommerfeld_coefficient_mJ_per_K2_per_mol_of_atoms": 2.42, "density_g_per_cm3": 6.96, "volume_Å3_per_atom": 17.16, "magnetic_order": "antiferromagnetic", "kind_of_order_is_decided_in_this_method": true, "net_moment_μB_per_formula_unit": 0.0, "formation_energy_with_spin_orbit_eV_per_atom": 0.154, "band_gap_with_spin_orbit_eV": 0.0, "states_at_fermi_level_with_spin_orbit_per_eV_per_atom": 1.02, "dimensions_of_bonding": 3, "is_polar": false, "nearest_neighbours_Å": {"Cr–Cr": 2.52, "Hf–Cr": 2.89, "Sc–Cr": 2.96}, "neighbours": {"Sc": "12 Cr (4 at 2.96, 4 at 3.13 and 4 at 3.18 Å) and 4 Hf at 3.23 Å", "Hf": "12 Cr (4 at 2.89, 4 at 3.17 and 4 at 3.20 Å) and 4 Sc at 3.23 Å", "Cr": "6 Cr at 2.52 to 2.80 Å, 3 Hf (1 at 2.89, 1 at 3.17 and 1 at 3.20 Å) and 3 Sc (1 at 2.96, 1 at 3.13 and 1 at 3.18 Å) [icosahedron]"}, "lowest_mixture_of_other_formulas": [{"formula": "Cr", "share_of_atoms": 0.667}, {"formula": "ScHf5", "space_group": "P-62m", "share_of_atoms": 0.2, "formation_energy_eV_per_atom": -0.006, "structure_is_from": "the Materials Project"}, {"formula": "Sc", "share_of_atoms": 0.133}], "energy_above_that_mixture_meV_per_atom": 157}, "notes_on_the_results": {"notes": ["The crystal's relaxation began in space group F-43m with 6 atoms in the primitive cell, and didn't keep that symmetry.", "The formation energy is relative to hcp Sc (ferromagnetic in r²SCAN, unlike the real metal; the moments lower that metal by about 40 meV per Sc atom), hcp Hf and antiferromagnetic bcc Cr."]}, "run_times": {"relaxation_and_ground_state": ["r²SCAN single point, 18 runs: from 5 s (6 atoms, 8×8×8 k-mesh, light settings) to 73 s (12 atoms, 256 k-points, spin-polarised, light settings) on 4 vCPUs, summing to 9.8 min.", "r²SCAN single point, 7 runs (spin-polarised): from 11 s (12 atoms, 256 k-points, light settings) to 78 s (12 atoms, 512 k-points) on 16 vCPUs, summing to 4.2 min.", "r²SCAN relaxation, 3 runs (6 atoms): from 10 s (432 k-points, 4 steps) to 36 s (7×7×7 k-mesh, spin-polarised, 8 steps) on 4 vCPUs (Intel Xeon), summing to 67 s.", "r²SCAN relaxation, 7 runs (spin-polarised): from 16 s (6 atoms, 432 k-points, 9 steps) to 51 s (12 atoms, 216 k-points, 11 steps) on 16 vCPUs, summing to 3.3 min.", "r²SCAN single point, 3 runs (6 atoms, spin-polarised, light settings): from 18 s (432 k-points) to 38 s (8×8×8 k-mesh) on 4 vCPUs, summing to 85 s.", "r²SCAN single point with band energies (12 atoms, 500 k-points, bands at 197 k-points, spin-polarised): 75 s on 16 vCPUs (AMD EPYC).", "r²SCAN single point with density of states (12 atoms, 108 k-points, 864-point k-mesh for the density of states, spin-polarised): 43 s on 16 vCPUs (Intel Xeon).", "r²SCAN+SOC single point with density of states (12 atoms, 108 k-points, 864-point k-mesh for the density of states): 51 s on 16 vCPUs (AMD EPYC).", "Together these used 3.6 vCPU-hours."]}}